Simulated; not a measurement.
{"step": "CH2NCH* → CH2* + HCN*", "face": "NiSi(010)", "about": "Part of a network of reactions for the thermal atomic layer deposition of NiSi on itself. The slab was cut from the crystal at rev-vdW-DF2's lattice (a = 5.156, b = 3.364, c = 5.600 Å), and is 6.7 Å thick, with its lowest 40% of atoms held and Ni and Si outermost. In rev-vdW-DF2 its surface energy is 16% above that of the lowest face that was tried, (111), at chemical potentials midway between those of the film's equilibria with its two neighbouring solids. In rev-vdW-DF2's tests of this slab with Cl, CO and an adatom, a finer k-mesh than the energies' moved an energy of adsorption by up to 0.01 eV (0.9%), a wider cell (where the site was the same) by 0.05 eV (3.9%), and more held layers by 0.03 eV (2.3%), where the percentages are of those energies' mean size. Large adsorbates in the wide cell also shift the top atoms sideways, by up to 0.5 Å, which those tests don't cover. ", "method": "Plane-wave PAW DFT in our DFT code. rev-vdW-DF2 made the structures and vibrations, from starts that learned potentials proposed, and r²SCAN+rVV10, optB88-vdW and RPBE are single points on those structures. optB88-vdW is close kin to rev-vdW-DF2, so their agreement shows little, and RPBE has no dispersion, so it binds large fragments too weakly. A star marks what is adsorbed. Each fragment is alone in its cell on a clean face, where a film that grows is crowded and rough. Energies are electronic, with no zero-point energy unless they say so. The slab is Ni40Si40, with its lowest 32 atoms held, in a cell of 1.16 nm² by 22.5 Å, with a dipole correction. Its k-mesh is 2×2 shifted for structures and 3×3 shifted for energies, which are extrapolated from a Gaussian smearing of 0.2 eV. Each energy had a search for lower electronic states. rev-vdW-DF2's also tested for a magnet, and the other methods have spin only where it found one. Wavenumbers are with the slab held still, so by the reduced mass the stretch of a bond to one of its atoms is too low, by up to about half where that atom is much the lighter. Reactants and products are each at their lowest found, and apart, from runs that aren't among those timed here. Atoms count as bonded within 1.22 times the sum of their covalent radii plus 0.1 Å, and hollows of different stacking aren't told apart.", "search": "The learned potential PET-MAD began 18 scans and 40 guesses with the bonds half made, and refined the lowest, which it also tried at 24 other places. Another learned potential climbed from 32 copies of the lowest tops. DFT tried 2 of the lowest paths, and a lower one may exist. Moves between sites and conformers are taken to be faster than the step. One calculator jumped between all these structures, which is the likely cause of any warning on its trajectory's energy.", "known_errors": ["Against 15 barriers of small molecules on Ru, Rh, Ir and NiAl, derived from measurements (three are those of functionals that match molecular beams, one of them RPBE), the mean absolute error was 0.41 eV (46% of the mean size) in rev-vdW-DF2, 0.50 (55%) in r²SCAN+rVV10, 0.35 (39%) in optB88-vdW and 0.16 (18%) in RPBE. On average rev-vdW-DF2 put the 7 from the gas 0.56 eV (77%) too low, the 5 splittings on the surface 0.29 eV (31%) too low and the 3 recombinations 0.28 eV (22%) too high. In rev-vdW-DF2, 29 differences between them of over 0.2 eV (0.87 on average) were 58% off, and 86% had the right sign. So rev-vdW-DF2 missed our pass mark (0.2 eV and 25%, with differences under 50% off and 85% right in sign). RPBE met it. Trends between faces are barely tested. No measured case had a halogen, a precursor or a large ligand, or was on Mo or a silicide.", "A random 162 steps were searched again on PET-MAD alone, about three times as hard and from another seed. In rev-vdW-DF2 its top was over 0.1 eV lower (about 14% of a typical barrier) in 24, and that much higher in 11. Only 10 of the lower ones were converged saddles that lead to the products, and those were at most 0.5 eV lower.", "As a test of the program alone, VASP made r²SCAN+rVV10 single points on the same structures for 1099 steps of smaller fragments without spin. Its barriers differed from our DFT code's by a mean 0.004 eV (0.6% of their mean size), and by at most 0.03."], "outcome": "The top is a saddle that was converged on DFT's forces, with a negative curvature along its mode. DFT relaxations from its two sides gave the structures before and after it. Those could stop at 0.05 eV/Å, so either may be a shelf and no true minimum.", "top_above_the_reactants_eV": {"rev-vdW-DF2": 1.29, "r²SCAN+rVV10": 1.33, "optB88-vdW": 1.2, "RPBE": 1.18, "range": "0.15 eV, 12% of their mean size (0.13 eV without RPBE)"}, "reaction_energy_eV": {"rev-vdW-DF2": -0.22, "r²SCAN+rVV10": -0.37, "optB88-vdW": -0.31, "RPBE": -0.41, "range": "0.19 eV, 58% of their mean size (0.15 eV without RPBE)", "signs": "agree"}, "rates": {"about": "By transition-state theory, at kT/h over the highest in free energy of the top and the two sides, with no tunnelling, diffusion or count of equivalent paths. Where two fragments meet, a constant is per site, and is to be multiplied by both coverages. The adsorbate's atoms vibrate harmonically on a rigid slab, with imaginary modes and those under 50 cm⁻¹ raised to that, which understates the entropy of what is loosely bound.", "°C": [200, 300, 400], "forward": {"rev-vdW-DF2_zero_point_change_to_the_top_eV": -0.11, "rev-vdW-DF2_prefactor_over_the_top_at_300_°C_per_s": "3.2e+13", "log10_rate_constant_per_s": {"rev-vdW-DF2": [0.8, 3.2, 4.8], "r²SCAN+rVV10": [0.4, 2.8, 4.4], "optB88-vdW": [1.8, 3.9, 5.4], "RPBE": [2.0, 4.1, 5.6], "range": [1.6, 1.3, 1.2], "range_without_RPBE": [1.4, 1.1, 1.0]}}, "backward": {"rev-vdW-DF2_zero_point_change_to_the_top_eV": -0.04, "rev-vdW-DF2_prefactor_over_the_top_at_300_°C_per_s": "8.1e+12", "log10_rate_constant_per_s": {"rev-vdW-DF2": [-2.8, 0.0, 1.9], "r²SCAN+rVV10": [-4.9, -1.7, 0.5], "optB88-vdW": [-2.8, 0.0, 1.9], "RPBE": [-3.7, -0.8, 1.3], "range": [2.1, 1.7, 1.4], "range_without_RPBE": [2.1, 1.7, 1.4]}}}, "in_rev-vdW-DF2": {"apart": {"CH2NCH*": "C to 1 Ni and 1 Si; N to 1 Si; C to 1 Si", "CH2*": "C to 2 Si", "HCN*": "C to 1 Si; N to 1 Si"}, "along_the_path": {"before": {"eV_against_the_top_on_the_structures_mesh": -1.29, "parting_N3–C4_Å": 1.46, "bonded": "C to 1 Ni and 1 Si; N to 1 Si; C to 1 Si"}, "top": {"eV_against_the_top_on_the_structures_mesh": 0.0, "parting_N3–C4_Å": 2.35, "bonded": "C to 1 Si (×2); N to 1 Si"}, "after": {"eV_against_the_top_on_the_structures_mesh": -1.33, "parting_N3–C4_Å": 2.9, "bonded": "C to 1 Si; N to 1 Si; C to 1 Ni and 2 Si"}}, "at_the_top": {"bonds_to_the_slab_Å": {"C1–Si(s)": [1.94], "N3–Si(s)": [1.76], "C4–Si(s)": [1.83]}, "own_bonds_Å": {"C1–H2": 1.1, "C1–N3": 1.3, "C4–H5": 1.1, "C4–H6": 1.09}, "bader_charge_e": -2.06, "bader_charges_e": {"C1": -0.03, "H2": 0.06, "N3": -1.42, "C4": -0.79, "H5": 0.05, "H6": 0.07}, "work_function_eV": {"clean": 5.01, "with_it": 4.76}, "largest_move_of_a_slab_atom_Å": 0.15, "wavenumbers_cm-1": "226i 136 161 289 324 464 505 579 592 684 741 787 1199 1321 1350 2954 3004 3110", "structure_Å": "C1 0.00 0.00 1.53; H2 0.52 -0.18 2.49; N3 -0.88 0.96 1.45; C4 -0.36 3.24 1.70; H5 -1.34 3.60 2.04; H6 0.28 2.87 2.50; Si(s) 0.36 -1.16 0.02; Si(s) -1.78 1.35 -0.01; Si(s) 0.37 3.81 0.12"}}, "run_times": ["a search for a fragment's poses with the learned potential PET-MAD (86 atoms): 484 s on 16 vCPUs (AMD EPYC).", "a search for a step's saddles with the learned potential PET-MAD (86 atoms): 1,067 s on 16 vCPUs (Intel Xeon).", "rev-vdW-DF2 search for a saddle and its ends in our DFT code, with the learned potential PET-MAD choosing the steps (86 atoms): 747 s on 16 vCPUs (AMD EPYC).", "rev-vdW-DF2 relaxation of a slab in our DFT code (80 atoms): 40 s on 16 vCPUs (Intel Xeon).", "rev-vdW-DF2 single point on a slab in our DFT code, with a search for lower electronic states, 3 runs (80 to 86 atoms): 25 to 289 s each on 16 vCPUs (AMD EPYC, Intel Xeon).", "r²SCAN+rVV10 single point on a slab in our DFT code, with a search for lower electronic states, 2 runs (80 to 86 atoms): 119 to 243 s each on 16 vCPUs (AMD EPYC, Intel Xeon).", "optB88-vdW single point on a slab in our DFT code, with a search for lower electronic states, 2 runs (80 to 86 atoms): 48 to 95 s each on 16 vCPUs (Intel Xeon).", "RPBE single point on a slab in our DFT code, with a search for lower electronic states, 2 runs (80 to 86 atoms): 28 to 39 s each on 16 vCPUs (AMD EPYC).", "searches for saddles and their ends with a learned potential, and not DFT (86 atoms): 24 s on one shared H100.", "rev-vdW-DF2 force constants of an adsorbate by finite differences in our DFT code (86 atoms): 748 s on 16 vCPUs (Intel Xeon)."]}